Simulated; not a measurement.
{"film": "Ir", "face": "Ir(111)", "precursor": "Ir(acac)(CO)2", "co_reactants": ["N2O"], "abbreviations": {"Hacac": "acetylacetone (enol), C5H8O2", "acac": "acetylacetonate, C5H7O2"}, "about": "A calculated cycle of thermal atomic layer deposition (ALD), in growth on one face of the film itself, so it says nothing of nucleation on another material. Its values are calculated, and use a measurement only where they say so. The precursor and the process may never have been tried, and volatility wasn't calculated. * marks an adsorbed species, (g) a gas and (s) a solid. Formulas show which atoms are joined, and no multiple bonds.", "caveat": "In rev-vdW-DF2's tests of this slab with Cl, CO and an adatom, a finer k-mesh than the energies' moved an energy of adsorption by up to 0.02 eV (1.0%), a wider cell (where the site was the same) by 0.05 eV (2.3%), and more held layers by 0.06 eV (2.9%), where the percentages are of those energies' mean size.", "series": ["Thermal ALD on Ir(111) with N2O, in which the metal's precursor changes", "Thermal ALD on Ir(111) from Ir(acac)(CO)2, in which the co-reactant changes", "Thermal ALD from Ir(acac)(CO)2 and N2O, in which the film or its face changes"], "conditions": "Ir(acac)(CO)2 at 10 Pa for 2 s, then N2O at 100 Pa for 10 s, each followed by 5 s in vacuum.", "method": {"slab": "The slab was cut from the crystal at rev-vdW-DF2's lattice (a = 3.859 Å), and is 11.1 Å thick, with its lowest 67% of atoms held.", "dft": "Plane-wave PAW DFT in our DFT code. Each adsorbed fragment and each step was calculated alone on a slab about 11 to 14 Å wide. Learned potentials proposed poses and paths, and rev-vdW-DF2 gave the structures and the adsorbates' harmonic vibrations. r²SCAN+rVV10, optB88-vdW and RPBE are single points on those. optB88-vdW is close kin to rev-vdW-DF2, so their agreement shows little. RPBE has no dispersion, and can leave a molecule unbound on those structures, which acts as a false barrier to its landing, so its kinetics means little for bulky precursors.", "network": "The steps were listed by rule: the loss of each ligand, the scissions of small fragments, chosen transfers of H and of ligands, and the ways to volatile products. A step outside that list may be faster. A metal complex or silane that any of our cycles doses is taken only in the pose in which it lands, even where a step makes it on the face. Some have a form that is lower by 0.2 to about 2 eV, so such a step can be far too slow. A larger ligand breaks down only by the one or two routes that a rough search with the learned potential PET-MAD found easiest, and takes H in one order. That choice matters: for one Ru precursor, adding other cycles' carbon fragments cut the growth 7 to 600 times, and the precursor's own deposition thousands of times.", "rates": "Harmonic transition-state theory, on the adsorbates' own modes less a saddle's lowest, with those under 50 cm⁻¹ raised to that, and ideal gases with their full entropy. There's no tunnelling, and equivalent paths count once. Diffusion and a molecule's landing in its adsorbed state are assumed to have no barrier. An atom joins or leaves a solid, with no barrier, as a bare adatom. On a flat face a lone one usually lies well above the solid, so the last ligand may leave more easily at a real step or island. A metal atom can also do so with one of the face's O, as at a kink, and in a further run with one halogen. Either can give etching, which may or may not be real. Where DFT's layers of a compound film's own elements, or of Al or Zn, gather into islands, atoms also pass straight between those and the solids, which can speed etching as well as growth, though a step's values are a lone adatom's. Other atoms first have to leave theirs.", "simulation": "Our own mean-field rate equations, with 15 sites a nm² and nothing fitted to measurements, ran from the clean face for up to 100 cycles. Residues can go on building up for thousands, so even a growth that isn't marked as still changing may later fall, or stop. By-products never return, one with a metal, Si or B but no C or H leaves no faster than its vapour pressure in that functional allows (where it isn't also a reactant, and the calculated solids and 100 Pa of O2 can make it up; RPBE's is often many powers of ten above the others', and can give false etching), and the face keeps its structure. In a cycle, residues stay on top and block the face, and a solid that their chemical potentials favour is only noted. The precursor was also run by itself, on the steps that all its cycles on this face share, and once more with its metal's carbides, nitrides, oxides and phosphides free to grow and one atomic layer of the film within reach. Any carbon of its own can also become graphite, with no barrier, in a third such run, and in no other. In those three its own O, and its N except on a nitride, are crowded as its other fragments are. No other solid has a surface of its own, so the model can miss the growth of an oxide that ends a real window. The cycles ended sooner only where they repeated exactly, or were very slow to integrate. Any others are marked as still changing if their deposit varied by over 5% plus 0.005 atoms a nm² in the last 30, unless they swing. A swing's mean can depend on the time steps. Bare foreign adatoms that are under 1e-20 a site name no solid, unless the face also holds islands of them, or bare carbon chains.", "crowding": "A fragment's binding weakens as in DFT's layers of it, or of one with the same two or more atoms other than H, and steeply beyond the densest, which a small cell can make too sharp for a large ligand. Any other, and NH3, is raised by the layer's spreading pressure times its van der Waals footprint, and if it's volatile by at most its binding. Any attraction in DFT's layers is left out, unless single atoms gather into islands. A gas with a calculated vapour pressure counts as volatile above 1e-4 Pa, a sharp switch that can itself start or stop the growth. Only this cycle's own layers lend their curves, so another cycle on this face may crowd the same fragment differently. A molecule that may lie on top of the layer takes almost no room, so one that evaporates slowly can pile up past a layer. A metal complex's saddle is raised as its reactants are, and any other by the mean of its two sides. There are no hydrogen bonds between unlike species, so NH3 and H2O are hindered too much. In 5678 of our rev-vdW-DF2 calculations of a fragment or a saddle in a layer of another, made after this rule was chosen, the mean rise was 0.52 eV, and 0.80 eV by this rule, whose mean error was 0.50 eV (77% of the rises' mean size). 40% of those layers were of O, CO, Cl or F, and 75% on pure metals. A full layer can jam, since a step's products need their whole size in it, which can give a false lack of growth. Growth can be very sensitive to those sizes: making one residue 7% smaller cut one cycle's a hundredfold, and giving fragments that differ only in H their own sizes, in place of one, moved some onsets by over 200 K, in several functionals alike. The model also assumes that H crowds only H, that bare metal atoms crowd only each other, that a co-reactant's own O, N, halogen, Si, B, Al or Zn species crowd only each other (but for O beside a halide or oxide precursor), and that all the rest crowd each other. In DFT's layers those groups do crowd each other. The assumption stands in for a real layer's defects and for reactions on top of it, so the groups' amounts can add up to more than a real face holds. One further run has a single group. Where a layer was calculated in two cells, and its lone fragment binds more strongly in the wider one than in the narrower, that gain is left out, as is any smaller repulsion."}, "checks_against_measurements": ["This model missed our pass mark against published processes (70% of each outcome right, and temperatures within 50 K, better than guessing their median and 75% in order). So did an earlier version, whose cases guided its changes. It ran at its own doses, on flat faces, and is fitted to no case, but wasn't built blind to any. Growth counted, self-limited or not, at any temperature that the paper tried, unless one foreign solid stayed favoured. The figures are rev-vdW-DF2's. Its new cases are too few for a pass. Of 6 processes that grew the metal, it grew it in 3, but all of those are just old cases with one more dose. In 6 that grew an oxide or a nitride, it grew no metal, but nothing else either. For 7 precursors, its temperatures of decomposition were a mean 219 K from the published ones (42% of the absolute temperature; +162 K with its sign), or 120 K (23%; +40 K) if their carbon can become graphite, against 85 K for guessing their median. Many of the published ones are only upper bounds, and one is disputed. On the old cases, which are no test of the changes, it grew the metal in 19 of the 24 that did (RPBE in 4, and rev-vdW-DF2 in 2 if every adsorbate crowds every other), and wrongly in 3 of the 11 that didn't. It was off by 78 K (16%; +58 K) in 18 lowest reported temperatures of growth, against 47 K for guessing, and by 267 K (50%; +255 K) in 8 of decomposition, or 126 K (24%; +37 K) with graphite, against 86 K. Temperatures outside 50 to 650 °C count as those ends, and without graphite 9 of the 15 precursors didn't decompose below 650 °C. Most of the processes that grew the metal burn the ligands of Ru, Rh or Ir, and none confirms the model's growth from a chloride, or of a silicide or an aluminide.", "Against the tabulated enthalpies of 26 whole reactions of 12 precursors (halides, carbonyls and RuO₄), for each molecule of precursor, the mean absolute error was 1.57 eV (47% of the mean size) in rev-vdW-DF2, 1.59 (47%) in r²SCAN+rVV10, 1.94 (57%) in optB88-vdW and 1.76 (52%) in RPBE. Every one was too far uphill in every method, so the methods' spread doesn't show this error. VASP repeated three of them in all but RPBE, and was a further 0.05 to 0.36 eV uphill (2% to 13% of the error). In rev-vdW-DF2, 93 differences between them of over 0.3 eV (5.1 on average) were 15% off, and 95% had the right sign. So rev-vdW-DF2 missed our pass mark (0.5 eV and 15%). For 3 that burn two precursors' ligands, the mean absolute error was 5.53 eV (8.9% of the mean size) in rev-vdW-DF2, 4.46 (7.1%) in r²SCAN+rVV10, 5.67 (9.1%) in optB88-vdW and 4.88 (7.8%) in RPBE. So rev-vdW-DF2 missed our pass mark (the same).", "Against 15 barriers of small molecules on Ru, Rh, Ir and NiAl, derived from measurements (three are those of functionals that match molecular beams, one of them RPBE), the mean absolute error was 0.41 eV (46% of the mean size) in rev-vdW-DF2, 0.50 (55%) in r²SCAN+rVV10, 0.35 (39%) in optB88-vdW and 0.16 (18%) in RPBE. On average rev-vdW-DF2 put the 7 from the gas 0.56 eV (77%) too low, the 5 splittings on the surface 0.29 eV (31%) too low and the 3 recombinations 0.28 eV (22%) too high. In rev-vdW-DF2, 29 differences between them of over 0.2 eV (0.87 on average) were 58% off, and 86% had the right sign. So rev-vdW-DF2 missed our pass mark (0.2 eV and 25%, with differences under 50% off and 85% right in sign). RPBE met it. Trends between faces are barely tested. No measured case had a halogen, a precursor or a large ligand, or was on Mo or a silicide.", "Against 9 binding energies of H, O and small molecules on Ru, Rh and Ir, derived from measurements, the mean absolute error was 0.33 eV (29% of the mean size) in rev-vdW-DF2, 0.49 (43%) in r²SCAN+rVV10, 0.33 (29%) in optB88-vdW and 0.29 (25%) in RPBE. In rev-vdW-DF2, all of them were too strong. RPBE's error is mostly that of NH₃ and two alkanes, which it binds too weakly or not at all. In rev-vdW-DF2, 7 differences between them of over 0.2 eV (0.61 on average) were 25% off, and 100% had the right sign. So rev-vdW-DF2 missed our pass mark (0.2 eV and 25%, with differences under 50% off and 85% right in sign). Trends between faces are barely tested. No measured case had a halogen, a precursor or a large ligand, or was on Mo or a compound."], "this_network": {"fragments": 70, "steps": {"with a saddle": 131, "with an estimated top": 3, "left out for want of a value": 1}, "layers": 17, "left_out": ["CH3CH* + O* → CH3C* + OH*"]}, "how_steps_are_given": "Each functional's list is the reaction energy and the barrier (electronic, in eV), and log10 of the rate constant per second at 200, 300 and 400 °C. All are for the bare face, and count from reactants that lie apart, so crowding changes them. A rate is the constant times each reactant's coverage, and a landing's is for one site at its dose's pressure. The bonds and the prefactor are rev-vdW-DF2's, and the prefactor goes with the electronic barrier at 300 °C. The lists of fastest steps rank only scissions, chosen transfers and desorption, and not additions or most other reverse steps, which may be faster.", "cycle": {"simulation": "rev-vdW-DF2's at 275 °C", "outcome": "self-limited growth", "its last cycle's balance for each Ir atom, to two figures, without traces but with side reactions, which an endless supply of gas can make huge": "Ir(acac)(CO)2(g) + 10 N2O(g) → Ir(s) + 5.6 CO2(g) + 1.3 CO(g) + 1.6 H2(g) + 10 N2(g) + 1.8 H2O(g)", "route": "One closed route along that cycle's net flows, for one unit of Ir. Others run beside it, so its net reaction needn't be the balance.", "net": {"reaction": "Ir(acac)(CO)2(g) + 12 N2O(g) → Ir(s) + 7 CO2(g) + 3/2 H2(g) + 12 N2(g) + 2 H2O(g)", "electronic energy, and free energy at 200, 300 and 400 °C with each gas at 1 bar, in eV": {"rev-vdW-DF2": [-28.28, -35.48, -36.8, -38.15], "r²SCAN+rVV10": [-29.5, -36.7, -38.02, -39.37], "optB88-vdW": [-29.18, -36.38, -37.7, -39.05], "RPBE": [-29.31, -36.51, -37.83, -39.18]}, "agreement": "The functionals agree on the sign at 300 °C, where they differ by up to 1.22 eV, or 3% of its mean size.", "by_other_methods": {"about": "Enthalpy at 298 K, partly from measurement. The gases and the solid's free atoms are in each method, in Gaussians, with rev-vdW-DF2's vibrations. The atoms condense by their elements' measured enthalpies of sublimation (CRC Handbook, 2000), and a compound forms from its elements in rev-vdW-DF2. It has no spin–orbit coupling, whose lowering of a heavy atom would put deposition further downhill. No rate or simulation uses it. Against the tabulated enthalpies of 12 reductions of gaseous halides and oxides by H₂, the mean absolute error was 0.46 eV (20% of the mean size) in ωB97M-V, 0.55 (23%) in ωB97M(2) and 0.35 (15%) in CCSD(T). So ωB97M-V missed our pass mark (0.5 eV and 15%). On the 26 reactions by which the slabs' methods were checked, the mean absolute error was 0.72 eV (21% of the mean size) in ωB97M-V, 0.85 (25%) in ωB97M(2) and 0.32 (9.4%) in CCSD(T). On the 3 that burn ligands, the mean absolute error was 1.68 eV (2.7% of the mean size) in ωB97M-V, 1.68 (2.7%) in ωB97M(2) and 0.32 (2.1%) in CCSD(T) (on the 1 that gave a value). No scored case had Rh or Ir.", "enthalpy_at_25_°C_eV": {"CCSD(T)": -37.1, "ωB97M-V": -37.26, "ωB97M(2)": -36.2}}}, "doses": [{"dose": "Ir(acac)(CO)2", "sum": "Ir(acac)(CO)2(g) + 3 O* → Ir(s) + CH3C(C)O* + 3 CO2(g) + 3/2 H2(g) + CH*", "steps": [{"step": "Ir(acac)(CO)2(g) → Ir(acac)(CO)2*", "rev-vdW-DF2": [-2.99, 0.0, 3.6, 3.6, 3.6], "r²SCAN+rVV10": [-3.57, 0.0, 3.6, 3.6, 3.6], "optB88-vdW": [-3.0, 0.0, 3.6, 3.6, 3.6], "RPBE": [-0.96, 0.0, 3.6, 3.6, 3.6]}, {"step": "Ir(acac)(CO)2* → Ir(acac)(CO)* + CO*", "rev-vdW-DF2": [-0.07, 0.42, 7.6, 8.3, 8.8], "r²SCAN+rVV10": [-0.07, 0.35, 8.3, 8.9, 9.4], "optB88-vdW": [-0.08, 0.45, 7.3, 8.1, 8.6], "RPBE": [-0.33, 0.79, 3.7, 5.1, 6.1], "bonds_at_the_saddle": "Ir–C 2.91 Å", "log10_prefactor": 12.0}, {"step": "Ir(acac)(CO)* → Ir(acac)* + CO*", "rev-vdW-DF2": [-0.04, 0.33, 8.7, 9.2, 9.6], "r²SCAN+rVV10": [-0.18, 0.22, 9.8, 10.1, 10.4], "optB88-vdW": [0.06, 0.34, 8.5, 9.1, 9.5], "RPBE": [0.39, 0.83, 3.3, 4.8, 5.9], "bonds_at_the_saddle": "Ir–C 2.63 Å", "log10_prefactor": 12.1}, {"step": "Ir(acac)* + O* → IrO(acac)*", "rev-vdW-DF2": [0.09, 0.68, 6.9, 8.2, 9.2], "r²SCAN+rVV10": [0.17, 0.87, 4.8, 6.5, 7.7], "optB88-vdW": [-0.02, 0.58, 7.8, 9.0, 9.9], "RPBE": [-0.37, 0.0, 13.0, 13.1, 13.1], "bonds_at_the_saddle": "Ir–O 2.52 Å", "log10_prefactor": 14.2}, {"step": "IrO(acac)* → IrO* + acac*", "note": "Its top is the highest of several saddles.", "rev-vdW-DF2": [-0.57, 0.53, 7.4, 8.3, 9.0], "r²SCAN+rVV10": [-0.61, 0.53, 7.4, 8.3, 9.0], "optB88-vdW": [-0.43, 0.56, 7.0, 8.0, 8.7], "RPBE": [-0.21, 0.91, 3.4, 5.0, 6.2], "bonds_at_the_saddle": "Ir–O 2.07 Å", "log10_prefactor": 13.0}, {"step": "acac* → CH3C(O)CC(CH3)O* + H*", "rev-vdW-DF2": [-0.39, 0.5, 9.4, 10.2, 10.7], "r²SCAN+rVV10": [-0.48, 0.52, 9.2, 10.0, 10.5], "optB88-vdW": [-0.36, 0.51, 9.2, 10.0, 10.6], "RPBE": [-0.46, 0.32, 11.2, 11.7, 12.0], "bonds_at_the_saddle": "C–H 1.48 Å", "log10_prefactor": 14.5}, {"step": "CH3C(O)CC(CH3)O* → CH3C(C)O* + CH3CO*", "rev-vdW-DF2": [-0.19, 0.73, 5.0, 6.3, 7.1], "r²SCAN+rVV10": [-0.17, 0.74, 4.9, 6.2, 7.1], "optB88-vdW": [-0.17, 0.83, 4.0, 5.4, 6.4], "RPBE": [-0.48, 0.88, 3.5, 5.0, 6.0], "bonds_at_the_saddle": "C–C 1.90 Å", "log10_prefactor": 12.7}, {"step": "CH3CO* → CH2CO* + H*", "rev-vdW-DF2": [0.23, 0.95, 3.2, 4.7, 5.8], "r²SCAN+rVV10": [0.11, 0.88, 3.9, 5.4, 6.4], "optB88-vdW": [0.33, 1.08, 1.8, 3.5, 4.8], "RPBE": [0.49, 1.19, 0.6, 2.6, 4.0], "bonds_at_the_saddle": "C–H 1.48 Å", "log10_prefactor": 13.1}, {"step": "CH2CO* → CHCO* + H*", "rev-vdW-DF2": [-0.23, 0.38, 10.8, 11.3, 11.7], "r²SCAN+rVV10": [-0.17, 0.45, 10.1, 10.7, 11.2], "optB88-vdW": [-0.22, 0.42, 10.3, 10.9, 11.4], "RPBE": [-0.35, 0.26, 12.1, 12.4, 12.6], "bonds_at_the_saddle": "C–H 1.43 Å", "log10_prefactor": 14.7}, {"step": "CHCO* → CO* + CH*", "rev-vdW-DF2": [-1.31, 0.41, 9.4, 10.1, 10.6], "r²SCAN+rVV10": [-1.49, 0.37, 9.9, 10.5, 10.9], "optB88-vdW": [-1.3, 0.44, 9.2, 9.9, 10.4], "RPBE": [-1.37, 0.39, 9.6, 10.3, 10.8], "bonds_at_the_saddle": "C–C 1.66 Å", "log10_prefactor": 13.7}, {"step": "IrO* → Ir(s) + O*, as at a kink, with no saddle by assumption", "reaction_energy_eV": {"rev-vdW-DF2": -0.83, "r²SCAN+rVV10": -0.92, "optB88-vdW": -0.75, "RPBE": -0.41}}, {"step": "CO* + O* → CO2*", "times": "3", "rev-vdW-DF2": [0.8, 1.28, -0.9, 1.5, 3.2], "r²SCAN+rVV10": [0.99, 1.42, -2.3, 0.4, 2.2], "optB88-vdW": [0.75, 1.3, -1.0, 1.4, 3.0], "RPBE": [0.36, 1.35, -1.5, 1.0, 2.7], "bonds_at_the_saddle": "O–C 1.76 Å", "log10_prefactor": 12.8}, {"step": "CO2* → CO2(g)", "times": "3", "rev-vdW-DF2": [0.17, 0.17, 12.3, 12.5, 12.6], "r²SCAN+rVV10": [0.26, 0.26, 11.4, 11.7, 11.9], "optB88-vdW": [0.22, 0.22, 11.8, 12.0, 12.2], "RPBE": [-0.1, 0.0, 13.0, 13.1, 13.1], "log10_prefactor": 14.0}, {"step": "2 H* → H2*", "times": "3/2", "rev-vdW-DF2": [0.96, 1.01, 4.0, 6.0, 7.3], "r²SCAN+rVV10": [1.18, 1.19, 2.2, 4.4, 6.0], "optB88-vdW": [0.88, 0.95, 4.7, 6.5, 7.8], "RPBE": [0.77, 0.93, 4.9, 6.7, 7.9], "bonds_at_the_saddle": "H–H 0.76 Å", "log10_prefactor": 14.9}, {"step": "H2* → H2(g)", "times": "3/2", "rev-vdW-DF2": [0.05, 0.05, 11.1, 11.0, 11.0], "r²SCAN+rVV10": [0.06, 0.06, 11.0, 10.9, 10.9], "optB88-vdW": [0.06, 0.06, 11.0, 10.9, 10.9], "RPBE": [-0.02, 0.0, 11.8, 11.6, 11.5], "log10_prefactor": 11.4}]}, {"dose": "N2O", "sum": "CH3C(C)O* + 12 N2O(g) + CH* → 4 CO2(g) + 12 N2(g) + 2 H2O(g) + 3 O*", "steps": [{"step": "CH3C(C)O* → CH3CO* + C*", "rev-vdW-DF2": [-0.16, 0.63, 5.1, 6.3, 7.0], "r²SCAN+rVV10": [-0.36, 0.52, 6.3, 7.2, 7.8], "optB88-vdW": [-0.11, 0.71, 4.3, 5.6, 6.5], "RPBE": [0.12, 0.95, 1.7, 3.4, 4.6], "bonds_at_the_saddle": "C–C 1.96 Å", "log10_prefactor": 11.8}, {"step": "N2O(g) → N2O*", "times": "12", "rev-vdW-DF2": [-0.56, 0.0, 5.1, 5.0, 5.0], "r²SCAN+rVV10": [-0.74, 0.0, 5.1, 5.0, 5.0], "optB88-vdW": [-0.59, 0.0, 5.1, 5.0, 5.0], "RPBE": [0.26, 0.26, -1.1, -0.5, -0.1]}, {"step": "N2O* → N2* + O*", "times": "12", "rev-vdW-DF2": [-2.32, 0.03, 12.9, 12.9, 12.9], "r²SCAN+rVV10": [-2.5, 0.05, 12.7, 12.8, 12.8], "optB88-vdW": [-2.36, 0.02, 13.0, 13.0, 13.1], "RPBE": [-2.34, 0.04, 12.8, 12.9, 12.9], "bonds_at_the_saddle": "N–O 1.50 Å", "log10_prefactor": 13.2}, {"step": "N2* → N2(g)", "times": "12", "rev-vdW-DF2": [0.62, 0.62, 9.5, 10.5, 11.2], "r²SCAN+rVV10": [0.77, 0.77, 8.0, 9.3, 10.1], "optB88-vdW": [0.6, 0.6, 9.8, 10.8, 11.4], "RPBE": [0.18, 0.18, 13.0, 13.1, 13.1], "log10_prefactor": 16.0}, {"step": "CH3CO* + O* → CH3C(O)O*", "rev-vdW-DF2": [-0.36, 1.0, 1.7, 3.5, 4.8], "r²SCAN+rVV10": [-0.37, 1.04, 1.3, 3.2, 4.6], "optB88-vdW": [-0.38, 1.03, 1.4, 3.3, 4.6], "RPBE": [-0.57, 1.1, 0.6, 2.7, 4.1], "bonds_at_the_saddle": "C–O 1.69 Å", "log10_prefactor": 12.4}, {"step": "CH3C(O)O* → CH2C(O)O* + H*", "rev-vdW-DF2": [0.4, 1.3, -0.1, 2.1, 3.6], "r²SCAN+rVV10": [0.25, 1.21, 0.9, 2.9, 4.3], "optB88-vdW": [0.49, 1.42, -1.4, 1.0, 2.7], "RPBE": [0.81, 1.68, -4.1, -1.3, 0.8], "bonds_at_the_saddle": "C–H 1.44 Å", "log10_prefactor": 13.5}, {"step": "CH2C(O)O* → CHC(O)O* + H*", "rev-vdW-DF2": [0.13, 0.65, 7.8, 8.9, 9.6], "r²SCAN+rVV10": [0.24, 0.77, 6.6, 7.9, 8.8], "optB88-vdW": [0.16, 0.71, 7.3, 8.4, 9.2], "RPBE": [-0.07, 0.45, 10.0, 10.6, 11.1], "bonds_at_the_saddle": "C–H 1.48 Å", "log10_prefactor": 14.6}, {"step": "CHC(O)O* → CO2* + CH*", "rev-vdW-DF2": [-0.68, 0.59, 7.8, 8.8, 9.5], "r²SCAN+rVV10": [-0.68, 0.59, 7.8, 8.8, 9.6], "optB88-vdW": [-0.7, 0.65, 7.2, 8.3, 9.1], "RPBE": [-1.05, 0.65, 7.1, 8.3, 9.1], "bonds_at_the_saddle": "C–C 1.86 Å", "log10_prefactor": 14.0}, {"step": "CO2* → CO2(g)", "times": "4", "values": "as above"}, {"step": "CH* + O* → HCO*", "times": "2", "rev-vdW-DF2": [0.29, 1.7, -4.9, -1.7, 0.5], "r²SCAN+rVV10": [0.35, 1.84, -6.3, -2.9, -0.5], "optB88-vdW": [0.21, 1.69, -4.7, -1.6, 0.6], "RPBE": [0.12, 1.67, -4.5, -1.4, 0.8], "bonds_at_the_saddle": "C–O 1.88 Å", "log10_prefactor": 13.2}, {"step": "HCO* → CO* + H*", "times": "2", "rev-vdW-DF2": [-1.07, 0.51, 8.8, 9.6, 10.2], "r²SCAN+rVV10": [-1.16, 0.61, 7.7, 8.8, 9.5], "optB88-vdW": [-1.07, 0.5, 8.9, 9.7, 10.3], "RPBE": [-1.24, 0.36, 10.4, 10.9, 11.3], "bonds_at_the_saddle": "C–H 1.18 Å", "log10_prefactor": 14.1}, {"step": "C* + O* → CO*", "rev-vdW-DF2": [-1.25, 1.87, -6.5, -3.0, -0.6], "r²SCAN+rVV10": [-1.18, 2.06, -8.5, -4.7, -2.0], "optB88-vdW": [-1.36, 1.87, -6.5, -3.0, -0.6], "RPBE": [-1.66, 1.83, -6.0, -2.6, -0.3], "bonds_at_the_saddle": "C–O 1.82 Å", "log10_prefactor": 13.4}, {"step": "CO* + O* → CO2*", "times": "3", "values": "as above"}, {"step": "H* + O* → OH*", "times": "4", "rev-vdW-DF2": [0.26, 1.18, 1.0, 3.1, 4.6], "r²SCAN+rVV10": [0.29, 1.33, -0.6, 1.8, 3.5], "optB88-vdW": [0.25, 1.21, 0.7, 2.9, 4.4], "RPBE": [0.2, 1.17, 1.1, 3.2, 4.7], "bonds_at_the_saddle": "O–H 1.43 Å", "log10_prefactor": 13.5}, {"step": "2 OH* → H2O* + O*", "times": "2", "rev-vdW-DF2": [-0.49, 0.0, 13.0, 13.1, 13.1], "r²SCAN+rVV10": [-0.47, 0.0, 13.0, 13.1, 13.1], "optB88-vdW": [-0.48, 0.0, 13.0, 13.1, 13.1], "RPBE": [-0.58, 0.0, 13.0, 13.1, 13.1], "bonds_at_the_saddle": "O–H 1.23 Å, H–O 1.20 Å", "log10_prefactor": 13.1}, {"step": "H2O* → H2O(g)", "times": "2", "rev-vdW-DF2": [0.53, 0.53, 10.0, 10.8, 11.3], "r²SCAN+rVV10": [0.7, 0.7, 8.2, 9.3, 10.1], "optB88-vdW": [0.52, 0.52, 10.1, 10.9, 11.4], "RPBE": [0.08, 0.08, 13.0, 13.1, 13.1], "log10_prefactor": 15.5}]}]}, "competing_reactions": {"fastest_steps_of_each_reactant_and_ligand": {"Ir(acac)(CO)2*": [{"step": "Ir(acac)(CO)2* → Ir(acac)(CO)* + CO*", "values": "as above"}, {"step": "Ir(acac)(CO)2* → Ir(CH3C(O)CC(CH3)O)(CO)2* + H*", "rev-vdW-DF2": [-0.22, 1.02, 3.0, 4.6, 5.7], "r²SCAN+rVV10": [-0.32, 0.99, 3.4, 4.9, 6.0], "optB88-vdW": [-0.03, 1.22, 0.9, 2.8, 4.2], "RPBE": [0.31, 1.53, -2.5, 0.1, 1.9], "bonds_at_the_saddle": "C–H 1.48 Å", "log10_prefactor": 13.6}, {"step": "Ir(acac)(CO)2* → Ir(CO)2* + acac*", "note": "Its top is the highest of several saddles.", "rev-vdW-DF2": [0.35, 1.16, 0.5, 2.6, 4.1], "r²SCAN+rVV10": [0.35, 1.17, 0.5, 2.6, 4.0], "optB88-vdW": [0.43, 1.21, 0.0, 2.2, 3.7], "RPBE": [0.48, 1.47, -2.7, -0.1, 1.8], "bonds_at_the_saddle": "Ir–O 2.51 Å", "log10_prefactor": 12.8}, {"step": "Ir(acac)(CO)2* → Ir(acac)(CO)2(g)", "rev-vdW-DF2": [2.99, 2.99, -12.9, -7.4, -3.6], "r²SCAN+rVV10": [3.57, 3.57, -19.0, -12.5, -7.9], "optB88-vdW": [3.0, 3.0, -13.0, -7.5, -3.7], "RPBE": [0.96, 0.96, 8.7, 10.4, 11.5], "log10_prefactor": 18.9}], "N2O*": [{"step": "N2O* → N2* + O*", "values": "as above"}, {"step": "N2O* → N2O(g)", "rev-vdW-DF2": [0.56, 0.56, 10.4, 11.4, 12.1], "r²SCAN+rVV10": [0.74, 0.74, 8.5, 9.8, 10.7], "optB88-vdW": [0.59, 0.59, 10.2, 11.2, 11.9], "RPBE": [-0.26, 0.0, 13.0, 13.1, 13.1], "log10_prefactor": 16.4}, {"step": "N2O* → NO* + N*", "rev-vdW-DF2": [-1.36, 0.31, 9.9, 10.4, 10.8], "r²SCAN+rVV10": [-1.42, 0.38, 9.1, 9.8, 10.3], "optB88-vdW": [-1.24, 0.37, 9.2, 9.9, 10.4], "RPBE": [-1.17, 0.33, 9.7, 10.3, 10.7], "bonds_at_the_saddle": "N–N 1.82 Å", "log10_prefactor": 13.2}], "acac*": [{"step": "acac* → CH3C(O)CC(CH3)O* + H*", "values": "as above"}, {"step": "acac* → CH3C(CH)O* + CH3CO*", "rev-vdW-DF2": [-0.71, 0.39, 9.1, 9.8, 10.3], "r²SCAN+rVV10": [-0.8, 0.41, 9.0, 9.7, 10.2], "optB88-vdW": [-0.7, 0.37, 9.3, 10.0, 10.4], "RPBE": [-0.94, 0.36, 9.5, 10.1, 10.6], "bonds_at_the_saddle": "C–C 2.10 Å", "log10_prefactor": 13.2}, {"step": "acac* + O* → CH3C(O)CC(CH3)O* + OH*", "rev-vdW-DF2": [-0.13, 0.83, 5.7, 7.0, 8.0], "r²SCAN+rVV10": [-0.19, 0.88, 5.2, 6.6, 7.7], "optB88-vdW": [-0.11, 0.83, 5.6, 7.0, 8.0], "RPBE": [-0.26, 0.64, 7.7, 8.8, 9.5], "bonds_at_the_saddle": "C–H 1.28 Å, H–O 1.40 Å", "log10_prefactor": 14.4}], "CO*": [{"step": "CO* → CO(g)", "rev-vdW-DF2": [2.18, 2.18, -6.5, -2.7, 0.0], "r²SCAN+rVV10": [2.43, 2.43, -9.2, -4.8, -1.8], "optB88-vdW": [2.13, 2.13, -6.0, -2.3, 0.4], "RPBE": [1.8, 1.8, -2.5, 0.7, 2.9], "log10_prefactor": 16.5}, {"step": "CO* → C* + O*", "rev-vdW-DF2": [1.25, 3.12, -20.5, -14.8, -10.8], "r²SCAN+rVV10": [1.18, 3.24, -21.8, -15.9, -11.8], "optB88-vdW": [1.36, 3.23, -21.7, -15.8, -11.7], "RPBE": [1.66, 3.49, -24.5, -18.1, -13.6], "bonds_at_the_saddle": "C–O 1.82 Å", "log10_prefactor": 12.6}]}, "the_precursor_alone": {"about": "One dose and purge of the precursor on the clean face at 400 °C, in rev-vdW-DF2's simulation.", "gases_given_off_less_taken_up_per_nm2": {"CO(g)": 46, "H2(g)": 26, "C2H2(g)": 14, "Ir(acac)(CO)2(g)": -12, "CH2CO(g)": 0.66}, "left_on_each_nm2": {"C*": 3.1, "CH*": 1.4, "C2*": 0.85, "CHC*": 0.3}, "one_of_its_routes": "Ir(acac)(CO)2(g) → Ir(s) + 3/2 C2H2(g) + 4 CO(g) + 2 H2(g)", "steps": [{"step": "Ir(acac)(CO)2(g) → Ir(acac)(CO)2*", "values": "as above"}, {"step": "Ir(acac)(CO)2* → Ir(acac)(CO)* + CO*", "values": "as above"}, {"step": "Ir(acac)(CO)* → Ir(acac)* + CO*", "values": "as above"}, {"step": "Ir(acac)* → Ir(CH3C(O)CC(CH3)O)* + H*", "rev-vdW-DF2": [-0.18, 0.9, 5.1, 6.5, 7.6], "r²SCAN+rVV10": [-0.25, 0.91, 4.9, 6.4, 7.5], "optB88-vdW": [-0.1, 0.95, 4.4, 6.0, 7.2], "RPBE": [0.08, 1.09, 3.0, 4.9, 6.1], "bonds_at_the_saddle": "C–H 1.50 Å", "log10_prefactor": 14.4}, {"step": "Ir(CH3C(O)CC(CH3)O)* → Ir* + CH3C(O)CC(CH3)O*", "rev-vdW-DF2": [0.32, 0.93, 3.7, 5.5, 6.7], "r²SCAN+rVV10": [0.33, 0.97, 3.3, 5.1, 6.4], "optB88-vdW": [0.27, 0.83, 4.8, 6.3, 7.4], "RPBE": [0.18, 0.78, 5.3, 6.7, 7.8], "bonds_at_the_saddle": "Ir–O 2.68 Å", "log10_prefactor": 13.6}, {"step": "CH3C(O)CC(CH3)O* → CH3C(C)O* + CH3CO*", "values": "as above"}, {"step": "CH3C(C)O* → CH3CO* + C*", "values": "as above"}, {"step": "CH3CO* → CH2CO* + H*", "times": "2", "values": "as above"}, {"step": "CH2CO* → CHCO* + H*", "times": "2", "values": "as above"}, {"step": "CHCO* → CO* + CH*", "times": "2", "values": "as above"}, {"step": "CO* → CO(g)", "times": "4", "values": "as above"}, {"step": "C* + H* → CH*", "rev-vdW-DF2": [-0.47, 0.63, 6.5, 7.6, 8.4], "r²SCAN+rVV10": [-0.37, 0.68, 6.0, 7.2, 8.1], "optB88-vdW": [-0.5, 0.66, 6.2, 7.3, 8.2], "RPBE": [-0.54, 0.62, 6.6, 7.7, 8.5], "bonds_at_the_saddle": "C–H 1.53 Å", "log10_prefactor": 13.2}, {"step": "2 CH* → C2H2*", "times": "3/2", "rev-vdW-DF2": [0.63, 1.26, -0.6, 1.8, 3.5], "r²SCAN+rVV10": [0.71, 1.31, -1.2, 1.3, 3.0], "optB88-vdW": [0.56, 1.23, -0.3, 2.0, 3.6], "RPBE": [0.58, 1.23, -0.3, 2.0, 3.6], "bonds_at_the_saddle": "C–C 2.33 Å", "log10_prefactor": 12.9}, {"step": "C2H2* → C2H2(g)", "times": "3/2", "rev-vdW-DF2": [3.06, 3.06, -14.7, -9.2, -5.3], "r²SCAN+rVV10": [3.38, 3.38, -18.1, -12.0, -7.7], "optB88-vdW": [2.89, 2.89, -13.0, -7.7, -4.0], "RPBE": [2.31, 2.31, -6.8, -2.6, 0.3], "log10_prefactor": 17.7}, {"step": "2 H* → H2*", "times": "2", "values": "as above"}, {"step": "H2* → H2(g)", "times": "2", "values": "as above"}, {"step": "Ir* → Ir(s)", "reaction_energy_eV": {"rev-vdW-DF2": -1.83, "r²SCAN+rVV10": -1.93, "optB88-vdW": -1.73, "RPBE": -1.72}}]}, "by_thermodynamics": {"about": "Each reactant's most favourable overall reaction by itself or with the film, whatever its rate, among the calculated solids and this network's gases, by rev-vdW-DF2's free energy at 300 °C.", "Ir(acac)(CO)2": {"reaction": "Ir(acac)(CO)2(g) → Ir(s) + 13/4 C(s) + 2 CO2(g) + 7/4 CH4(g)", "electronic energy, and free energy at 200, 300 and 400 °C with each gas at 1 bar, in eV": {"rev-vdW-DF2": [-2.57, -4.21, -4.52, -4.82], "r²SCAN+rVV10": [-2.59, -4.23, -4.54, -4.84], "optB88-vdW": [-2.44, -4.08, -4.39, -4.69], "RPBE": [-2.17, -3.81, -4.12, -4.43]}, "agreement": "The functionals agree on the sign at 300 °C, where they differ by up to 0.42 eV, or 10% of its mean size."}, "N2O": {"reaction": "1/2 Ir(s) + N2O(g) → 1/2 IrO2(s) + N2(g)", "electronic energy, and free energy at 200, 300 and 400 °C with each gas at 1 bar, in eV": {"rev-vdW-DF2": [-1.68, -1.61, -1.59, -1.57], "r²SCAN+rVV10": [-1.9, -1.83, -1.81, -1.79], "optB88-vdW": [-1.89, -1.82, -1.8, -1.78], "RPBE": [-1.3, -1.23, -1.21, -1.19]}, "agreement": "The functionals agree on the sign at 300 °C, where they differ by up to 0.60 eV, or 37% of its mean size."}}, "decomposition_in_the_gas": {"method": "Single points in Gaussian bases in our DFT code, on PBE0-D3(BJ) structures, for the single steps that a search with the learned potential OrbMol-v2 found likeliest. Saddles have transition-state theory's rates, and bonds that break without one a ceiling, from rejoining at every collision. The rates are for 10 Pa of the vapour in 100 Pa of N2, and are forward ones alone, so less is lost where the products rejoin. Surfaces, chains and routes of several steps aren't counted, and can be far faster. Against 5 measured rates of silanes' and aluminium alkyls' eliminations at high pressure, the rates were off by a mean factor of 18.1 in ωB97M-V, 19.8 in PBE0-D3(BJ) and 86.0 in r²SCAN-D4. As free-energy barriers, in ωB97M-V, 8 differences between them of over 0.2 eV (0.68 on average) were 29% off, and 100% had the right sign. So ωB97M-V missed our pass mark (tenfold, with differences under 50% off and 85% right in sign). No transition metal's rate was checked, nor the slowing at low pressure. These rates aren't in the simulation.", "Ir(acac)(CO)2": {"fastest_at_400_°C": "Ir(acac)(CO)2 → Ir(acac)(CO) + CO", "log10 of a ceiling on the calculated channels' forward rate per second at 200, 300 and 400 °C": {"ωB97M-V": [-11.7, -6.4, -2.7], "PBE0-D3(BJ)": [-14.8, -9.0, -5.0], "r²SCAN-D4": [-15.8, -9.8, -5.7], "ωB97M(2)": [-13.8, -8.1, -4.2], "CCSD(T)": [-12.9, -7.4, -3.6]}}, "N2O": {"fastest_at_400_°C": "N2O → N2 + O", "doubts": ["Some of these results are doubtful; see the notes after them."], "log10 of a ceiling on the calculated channels' forward rate per second at 200, 300 and 400 °C": {"ωB97M-V": [-8.2, -5.2, -3.2], "PBE0-D3(BJ)": [-12.3, -8.5, -5.9], "r²SCAN-D4": [-14.2, -10.2, -7.3], "ωB97M(2)": [-8.5, -5.5, -3.4], "CCSD(T)": [-7.4, -4.6, -2.6]}, "notes_on_the_results": {"doubts": ["The fastest channel, N2O → N2 + O, needs a change of spin, so its real rate may be lower by many powers of ten."]}}}}, "simulated_growth": {"about": "Simulated every 25 °C. Growth is the metal's atoms a nm² in the last cycle, and counts from 0.15. It's unlimited, as in chemical vapour deposition, if it's over 30 or if a dose of the precursor by itself still deposits over a quarter as much after 200 to 1,900 s of it, on the shared steps, which lack any traps or routes that this cycle's add. That deposit may then still be changing, by tenfold or more. What one reactant deposits otherwise is named at about that share, and etching is a net loss of the metal. Such rates assume an endless supply of gas. Self-limited growth needn't be saturated, since the cycle may clear the residues that stop a reactant by itself. A window is where growth is self-limited, the metal's share of the deposit is within 9 at.% of the film's, the precursor doesn't go on depositing with its residues, and no foreign solid is named. One is named only if it's favoured at the end of every dose (in unlimited growth, of the precursor's), among the elements and the incomplete set of compounds, nearly all binary, that were calculated. The face also has to hold over one atom a nm² of each of its foreign elements, even if only in whole ligands, so a solid may be favoured within a window too. Of several, the one that gains most for each of its atoms is named, though another may be more stable. All four functionals put every checked deposition from a halide, a carbonyl or RuO4 too far uphill, by about half of its enthalpy's mean size, so a lack of growth, or etching, may be false even where they agree.", "doubt": "The precursor's carbon has no sink in the model's main runs, so any that stays shuts the face, and limits the growth by assumption. A lack of deposition by the precursor alone, or a window's upper end, is therefore no sign that it's stable. In the other limit, if its carbon can also become graphite with no barrier, which may be too easy, the precursor alone first goes on depositing at 175 °C in rev-vdW-DF2. Only bare C atoms and chains become graphite, so any other fragments can jam the face, and delay that by over 100 K. IrO3 leaves as fast as its vapour pressure in the model allows at 325 to 400 °C in rev-vdW-DF2; 500 to 625 °C in r²SCAN+rVV10; 325 to 475 °C in optB88-vdW. That rate is an upper bound, and the pressure can be several powers of ten off, so any etching, onset or end of growth there is unsure. Up to 400 °C the film is etched as IrO3 in only some functionals (400 °C in RPBE), so that may be their error. At 400 °C that gas's vapour pressure is about 1e-4 Pa in rev-vdW-DF2, 1e-9 Pa in r²SCAN+rVV10, 1e-5 Pa in optB88-vdW and 1e7 Pa in RPBE. Whether rev-vdW-DF2 has a window rests on which adsorbates are assumed to crowd each other.", "rev-vdW-DF2": {"outcomes": {"50 to 125 °C": "no growth of Ir, with solid C favoured", "150 to 225 °C": "self-limited growth, with solid C favoured", "250 to 300 °C": "self-limited growth", "325 to 650 °C": "unlimited growth, with solid C favoured"}, "°C": [100, 150, 200, 250, 300, 350, 400], "Ir in a cycle": [0, 0.19, 2.6, 3.4, 3.9, 4.7, 9.3], "Ir from the precursor alone, with no sink for its carbon": [0, 0.015, 0, 0.018, 0.36, 2.4, 8.9], "Ir from the precursor alone, if its residues can form solids, and its carbon graphite, with no barrier": [0, 0.11, 1.5, 22, 220, 1600, 8200], "C left in broken ligands by its first dose": [6.7, 5.9, 7.4, 13, 13, 8.8, 6.8], "at_125_°C_where_the_cycles_give_no_growth": {"left_on_each_nm2": {"O*": 8.4, "CH3C(O)O*": 6.3, "CH3C(C)O*": 0.1}, "most_limiting_step": "CH3C(O)O* → CH2C(O)O* + H*, in the dose and purge of N2O. Its barrier on the bare face is 1.30 eV. Made ten times faster both ways, it raises the growth a few cycles later from 0.0036 to 0.056, the most of 24 tried that pile up no residue. Over the last 20 of 200 more cycles the mean growth is 0.068 with that haste, and 0.0035 without."}}, "r²SCAN+rVV10": {"outcomes": {"50 to 125 °C": "no growth of Ir, with solid C favoured", "150 to 275 °C": "self-limited growth, with solid C favoured", "300 to 350 °C": "self-limited growth", "375 to 650 °C": "unlimited growth, with solid C favoured"}, "°C": [100, 150, 200, 250, 300, 350, 400], "Ir in a cycle": [0, 0.21, 2.3, 2.9, 3.5, 4.3, 11], "Ir from the precursor alone, with no sink for its carbon": [0, 0.0058, 0, 0, 0.11, 0.95, 7.5], "Ir from the precursor alone, if its residues can form solids, and its carbon graphite, with no barrier": [0, 0.021, 0.37, 4.4, 47, 370, 2200], "C left in broken ligands by its first dose": [7.5, 6.3, 5.0, 8.2, 10, 9.7, 8.7], "at_125_°C_where_the_cycles_give_no_growth": {"left_on_each_nm2": {"O*": 8.9, "CH3C(O)O*": 5.1, "CH*": 1.6, "CH3C(C)O*": 0.23}, "most_limiting_step": "CH3C(O)O* → CH2C(O)O* + H*, in the dose and purge of N2O. Its barrier on the bare face is 1.21 eV. Made ten times faster both ways, it raises the growth a few cycles later from 0.022 to 0.093, the most of 27 tried that pile up no residue. Over the last 20 of 200 more cycles the mean growth is 0.083 with that haste, and 0.022 without."}}, "optB88-vdW": {"outcomes": {"50 to 150 °C": "no growth of Ir, with solid C favoured", "175 to 225 °C": "self-limited growth, with solid C favoured", "250 to 325 °C": "self-limited growth", "350 to 650 °C": "unlimited growth, with solid C favoured"}, "°C": [100, 150, 200, 250, 300, 350, 400], "Ir in a cycle": [0, 0, 0.98, 3.1, 3.7, 4.9, 8.3], "Ir from the precursor alone, with no sink for its carbon": [0, 0.008, 0, 0.0073, 0.21, 1.9, 8.3], "Ir from the precursor alone, if its residues can form solids, and its carbon graphite, with no barrier": [0, 0.12, 2.1, 33, 340, 2400, 12000], "C left in broken ligands by its first dose": [7.3, 6.3, 11, 16, 16, 12, 5.7], "at_150_°C_where_the_cycles_give_no_growth": {"left_on_each_nm2": {"O*": 9.1, "CH3C(O)O*": 6.3, "CH3C(C)O*": 0.053}, "most_limiting_step": "CH3C(O)O* → CH2C(O)O* + H*, in the dose and purge of N2O. Its barrier on the bare face is 1.42 eV. Made ten times faster both ways, it raises the growth a few cycles later from 0.00081 to 0.17, the most of 26 tried that pile up no residue. Over the last 20 of 200 more cycles the mean growth is 0.17 with that haste, and 0.00083 without."}}, "RPBE": {"outcomes": {"50 to 275 °C": "no growth of Ir, with solid C favoured", "300 to 350 °C": "self-limited growth", "375 °C": "no growth of Ir", "400 to 650 °C": "etching"}, "°C": [100, 150, 200, 250, 300, 350, 400], "Ir in a cycle": [0, 0, 0.0052, 0.026, 0.15, 0.29, -0.23], "Ir from the precursor alone, with no sink for its carbon": [0, 0, 0, 0, 0, 0, 0], "Ir from the precursor alone, if its residues can form solids, and its carbon graphite, with no barrier": [0, 0.0072, 0.036, 0.32, 0.53, 0.47, 0.38], "C left in broken ligands by its first dose": [0, 0.23, 0.91, 0.76, 0.98, 0.93, 0.73], "at_275_°C_where_the_cycles_give_no_growth": {"left_on_each_nm2": {"O*": 3.8, "C*": 0.76, "CH3C(O)O*": 0.27, "N*": 0.067}, "most_limiting_step": "OH* + C* → COH*, in the dose and purge of N2O. Its barrier on the bare face is 0.80 eV. Made ten times faster both ways, it raises the growth a few cycles later from 0.068 to 0.18, the most of 32 tried that pile up no residue. Over the last 20 of 200 more cycles the mean growth is 0.18 with that haste, and 0.068 without."}}, "rev-vdW-DF2, if every adsorbate crowds every other": {"50 to 250 °C": "no growth of Ir, with solid C favoured", "275 °C": "self-limited growth, with solid C favoured", "300 °C": "no growth of Ir, with solid IrO2 favoured", "325 °C": "etching, with solid IrO2 favoured", "350 to 650 °C": "unlimited growth, with solid C favoured"}}, "one_simulated_cycle": {"about": "Cycle 6 of rev-vdW-DF2's simulation at 275 °C, on each nm². Only the largest amounts are given.", "doses": [{"dose": "Ir(acac)(CO)2", "gases_given_off_less_taken_up": {"CO2(g)": 7.5, "H2(g)": 6.0, "CO(g)": 4.9, "Ir(acac)(CO)2(g)": -3.6, "H2O(g)": 0.3, "C2H2(g)": 0.039, "CH2CO(g)": 0.011}, "left_after_its_purge": {"CH*": 4.0, "CH3C(C)O*": 2.8, "CH2C*": 0.14, "CHC*": 0.052}}, {"dose": "N2O", "gases_given_off_less_taken_up": {"N2O(g)": -38, "N2(g)": 38, "CO2(g)": 13, "H2O(g)": 6.4, "H2(g)": 0.068, "NO(g)": 0.014, "O2(g)": 0.0089}, "left_after_its_purge": {"O*": 8.5}}]}, "simulated_window_up_to_400_°C": {"rev-vdW-DF2": "250 to 300 °C", "r²SCAN+rVV10": "300 to 350 °C", "optB88-vdW": "250 to 325 °C", "RPBE": "300 to 350 °C", "agreement": "All have one, and share 300 °C.", "rev-vdW-DF2, if every adsorbate crowds every other": "none", "rev-vdW-DF2, if the steps whose tops weren't found have no barrier": "250 to 300 °C", "what the precursor's own deposition leaves of each window if its carbon can also become graphite with no barrier": {"rev-vdW-DF2": "none", "r²SCAN+rVV10": "none", "optB88-vdW": "none", "RPBE": "none"}, "caveat": "Within rev-vdW-DF2's window, a long dose of the precursor by itself favours solid C. It might go on decomposing on that solid, which the model can't show, so a real window may end far lower.", "solids_within_a_cycle": "At 275 °C rev-vdW-DF2 favours solid C after Ir(acac)(CO)2, by 1.08 eV an atom; and IrO2 after N2O, by 0.19 eV an atom. The model keeps such atoms on top, for another dose to remove, so a real film may be less pure, or that solid.", "self-limited growth, without the window's other conditions": {"rev-vdW-DF2": "150 to 300 °C", "r²SCAN+rVV10": "150 to 350 °C", "optB88-vdW": "175 to 325 °C", "RPBE": "300 to 350 °C"}}}